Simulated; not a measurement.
{"series": "Loss of SMe2 from Zr(SMe2)Z4 as a neutral molecule, in the gas", "what_changes": "the ligand Z, which stays", "about": "These values are gathered from the members' own records, and the series may have further members that aren't given here. A pair of members is compared in the methods that have both. The methods disagree on it if two put it in opposite orders, each by more than any stated margin, and it's otherwise too close to tell if one is within that margin. Signs are counted likewise. A percentage is null where the mean size is within the margin. Agreement between methods doesn't show that they're right.", "quantities": [{"quantity": "the reaction's enthalpy at 298 K, in kJ/mol", "methods_and_checks": ["Single points, in Gaussian bases, on PBE0-D3(BJ) structures, with shared vibrational and spin–orbit terms. CCSD(T) is in a triple-zeta basis, with MP2's correction to quadruple zeta. A member may never have been made. The check that follows covers only the members that are marked as within it. On 25 measured binding enthalpies of neutral ligands (mostly CO on transition metals, and amines and ethers on group 13), ωB97M-V is off by a mean of 13 kJ/mol (12%), and misses the marks that were set beforehand."], "members": [{"member": "ZrF4(SMe2) (Z = F)", "ωB97M-V": 68.9, "PBE0-D3(BJ)": 67.9, "r²SCAN-D4": 70.0, "ωB97M(2)": 70.4, "CCSD(T)": 70.6}, {"member": "ZrCl4(SMe2) (Z = Cl)", "ωB97M-V": 74.4, "PBE0-D3(BJ)": 76.4, "r²SCAN-D4": 72.0, "ωB97M(2)": 75.8, "CCSD(T)": 74.1}, {"member": "Zr(NMe2)4(SMe2) (Z = NMe2, dimethylamido)", "ωB97M-V": 42.5, "PBE0-D3(BJ)": 41.1, "r²SCAN-D4": 36.1, "ωB97M(2)": 41.6, "CCSD(T)": 42.8}, {"member": "Zr(OMe)4(SMe2) (Z = OMe, methoxo)", "ωB97M-V": 39.6, "PBE0-D3(BJ)": 39.1, "r²SCAN-D4": 41.2, "ωB97M(2)": 39.6, "CCSD(T)": 40.3}], "agreement": {"margin": 4.0, "all methods": {"on_each_member's_sign": {"agree": 4, "disagree": 0}, "on_each_pair's_order": {"agree": 4, "disagree": 0, "too_close_to_tell": 2}}, "PBE0-D3(BJ) against ωB97M-V": {"on_each_member's_sign": {"agree": 4, "disagree": 0}, "on_each_pair's_order": {"agree": 5, "disagree": 0, "too_close_to_tell": 1}, "mean_difference": -0.225, "mean_absolute_difference_as_percent_of_the_mean_size": 2.2, "mean_absolute_difference_in_changes_between_members_as_percent_of_their_mean_size": 8.2}, "r²SCAN-D4 against ωB97M-V": {"on_each_member's_sign": {"agree": 4, "disagree": 0}, "on_each_pair's_order": {"agree": 4, "disagree": 0, "too_close_to_tell": 2}, "mean_difference": -1.53, "mean_absolute_difference_as_percent_of_the_mean_size": 5.1, "mean_absolute_difference_in_changes_between_members_as_percent_of_their_mean_size": 21.0}, "ωB97M(2) against ωB97M-V": {"on_each_member's_sign": {"agree": 4, "disagree": 0}, "on_each_pair's_order": {"agree": 5, "disagree": 0, "too_close_to_tell": 1}, "mean_difference": 0.5, "mean_absolute_difference_as_percent_of_the_mean_size": 1.7, "mean_absolute_difference_in_changes_between_members_as_percent_of_their_mean_size": 6.6}, "CCSD(T) against ωB97M-V": {"on_each_member's_sign": {"agree": 4, "disagree": 0}, "on_each_pair's_order": {"agree": 4, "disagree": 0, "too_close_to_tell": 2}, "mean_difference": 0.6, "mean_absolute_difference_as_percent_of_the_mean_size": 1.3, "mean_absolute_difference_in_changes_between_members_as_percent_of_their_mean_size": 4.9}}}, {"quantity": "the length of the bond that breaks, in Å", "methods_and_checks": ["Relaxed in PBE0-D3(BJ), in the DFT code. On 33 measured gas-phase bond lengths, PBE0-D3(BJ) is off by a mean of 0.009 Å (0.5%), and passes the marks that were set beforehand."], "members": [{"member": "ZrF4(SMe2) (Z = F)", "PBE0-D3(BJ)": 2.852}, {"member": "ZrCl4(SMe2) (Z = Cl)", "PBE0-D3(BJ)": 2.805}, {"member": "Zr(NMe2)4(SMe2) (Z = NMe2, dimethylamido)", "PBE0-D3(BJ)": 2.95}, {"member": "Zr(OMe)4(SMe2) (Z = OMe, methoxo)", "PBE0-D3(BJ)": 2.93}]}]}